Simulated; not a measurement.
{"formula": "Cs5NaAs2", "space_group": "P6_3/mmc", "property": "effective masses", "method": {"name": "r²SCAN+rVV10 without spin–orbit coupling or phonons, as the bare bands' conductivity masses, averaged over each edge's carriers at 300 K", "program": "The DFT code and BoltzTraP2 26.3.1"}, "notes": ["A carrier's mass is the harmonic mean over directions.", "The distance to the next band is the least at one k-point, among the states within 0.1 eV of the edge.", "Spin–orbit coupling splits a degenerate valence top, and can make the holes' density-of-states mass lighter."], "caution": "Some of these results are doubtful; see the notes after them.", "values": {"electron_mass_mₑ": 0.26, "electron_masses_by_direction_mₑ": {"in the ab plane": 0.27, "along c": 0.24}, "electron_density_of_states_mass_mₑ": 0.24, "effective_density_of_conduction_states_at_300_K_per_cm3": 3e+18, "conduction_bottom_at": "Γ", "distance_to_the_next_conduction_band_eV": 0.49, "hole_mass_mₑ": 3.0, "hole_masses_by_direction_mₑ": {"in the ab plane": 2.4, "along c": 6.0}, "hole_density_of_states_mass_mₑ": 5.3, "effective_density_of_valence_states_at_300_K_per_cm3": 3.1e+20, "valence_top_at": "K", "distance_to_the_next_valence_band_eV": 0.0}, "structure": {"cell": {"a": 6.326, "c": 21.077}, "sites": [["Cs", "2c", "1/3", "2/3", 0.25], ["Cs", "4e", 0, 0, 0.1253], ["Cs", "4f", "1/3", "2/3", 0.0525], ["Na", "2d", "1/3", "2/3", 0.75], ["As", "4f", "1/3", "2/3", 0.62]], "relaxed_in": "r²SCAN+rVV10", "starting_structure": "a calculated one from the Alexandria database"}, "ground_state": {"method": "r²SCAN+rVV10", "program": "dft", "energy_above_hull_meV_per_atom": 29, "magnetic_order": "none"}, "notes_on_the_results": {"notes": ["Two bands meet at the valence top, to within 5 meV.", "The gap of these bands, 0.22 eV, is well under HSE06's with spin–orbit coupling, 0.49, so a light band's mass is probably too light.", "The remaining notes are on the crystal's structure and ground state.", "In r²SCAN+rVV10, a gap as narrow as this crystal's is often half the real one, or less."], "on_the_method": {"known_error": "We have no test on bands as narrow as its holes', whose masses depend strongly on the functional, and whose real carriers often hop as small polarons."}}, "run_times": {"this_property": ["r²SCAN+rVV10 single point with band energies, 6 runs (16 atoms, 50 k-points): from 16 s (bands at 16 k-points) to 75 s (bands at 320 k-points) on 16 vCPUs, summing to 4.8 min.", "BoltzTraP2, band interpolation and Boltzmann transport (16 atoms, 10 bands, 260 irreducible k-points): 9 s on 4 vCPUs (AMD EPYC).", "Together these used 78 vCPU-minutes."]}}